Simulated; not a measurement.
{"property": "how strain changes a point defect's energies", "host": "fluorite-type NiSi2", "formula": "NiSi2", "defect": "Be on a site of Ni", "symbol": "Be_Ni", "method": "Plane-wave PAW DFT, in a supercell of 96 sites with 6×6×6 k-points, Methfessel–Paxton smearing of 0.2 eV and the defect's own symmetry, at 0 K and without vibrations, dispersion or spin–orbit coupling. It started on that site and was rattled and relaxed, and no other site was searched. PBEsol relaxed the atoms to 0.005 eV/Å without strain, and to 0.01 at each strain of the series. r²SCAN and RPBE each moved the atoms again, without strain. Each method has its own lattice and elastic constants, and its cutoff's middle is 390 eV in PBEsol, 570 eV in r²SCAN and 390 eV in RPBE. Each relaxed cell was searched for lower electronic states of that symmetry. A strained one starts from the unstrained structure and magnetic order, so another form may come lower under strain. Dipoles come from the stress less the perfect supercell's, averaged over the defect's own symmetry.", "known_error": "On about 4×4×4 k-points the main method (PBEsol, or RPBE in Fe, Co and Ni) missed 63 measured volumes of solutes and vacancies in elemental metals by just over 25% of their mean size on average, with every clear sign right, which narrowly fails a mark that was set beforehand. It was worst in iron and for both vacancies that were checked, whose contractions came out about twice the measured ones. No compound was checked. The series' departures from straight lines depend on the k-mesh, and are unsure.", "definitions": "Strain and stress are positive in tension. The conventional cell's a lies along x and its b in the plane of x and y, and tensors are listed as xx, yy, zz, yz, xz and xy. The elastic dipole is minus the formation energy's slope in the strain, with the atoms' chemical potentials fixed. The relaxation volume is that energy's slope in the pressure, where 1 Å³ is 6.24 meV/GPa. It's the crystal's change of volume at a fixed number of sites. An atom's listed neighbours are only its nearest, and may leave out bonds that are over about a tenth longer. Under biaxial strain the crystal is a film on the named plane with a free face, and under uniaxial stress a bar along the named direction with free sides, both by linear elasticity.", "notes": [], "host_crystal": {"space_group": "Fm-3m", "a_b_c_Å": {"PBEsol": [5.39, 5.39, 5.39], "r²SCAN": [5.386, 5.386, 5.386], "RPBE": [5.479, 5.479, 5.479]}, "volume_per_atom_Å3": {"PBEsol": 13.05, "r²SCAN": 13.02, "RPBE": 13.7}, "bulk_modulus_GPa": {"PBEsol": 160, "r²SCAN": 162, "RPBE": 138}, "elastic_constants_in_PBEsol_GPa": {"C11": 198, "C12": 141, "C44": 81}}, "structure_in_PBEsol": {"point_group_within_0.04_Å": "m-3m", "in_words": "One Be has 8 Si at 2.33 Å, and lies on a site of Ni, which in the perfect crystal has 8 neighbours at a mean 2.33 Å.", "nearest_atoms_Å": ["Be 0.00 0.00 0.00", "Si 1.34 1.34 1.34", "Si -1.34 1.34 -1.34", "Si -1.34 -1.34 1.34", "Si -1.34 -1.34 -1.34", "Si 1.34 1.34 -1.34", "Si 1.34 -1.34 1.34", "Si 1.34 -1.34 -1.34", "Si -1.34 1.34 1.34"]}, "Bader_charges_and_volumes_in_PBEsol": "Be +1.40 e and 2.5 Å³; the perfect host's Ni -0.98 e and 13.4 Å³; the perfect host's Si +0.49 e and 12.9 Å³", "elastic_dipole_eV": {"PBEsol": [1.2, 1.2, 1.2, 0.0, 0.0, 0.0], "r²SCAN": [1.6, 1.6, 1.6, 0.0, 0.0, 0.0], "RPBE": [0.8, 0.8, 0.8, 0.0, 0.0, 0.0]}, "relaxation_volume_Å3": {"PBEsol": 1.2, "r²SCAN": 1.5, "RPBE": 1.0}, "slopes_of_the_formation_energy": {"meV_per_%_of_biaxial_strain": {"(0 0 1)": {"PBEsol": -7, "r²SCAN": -10, "RPBE": -5}}, "meV_per_%_of_strain_under_uniaxial_stress": {"[1 0 0]": {"PBEsol": -2, "r²SCAN": -3, "RPBE": -1}}}, "agreement_of_the_methods": "Each of the defect's volumes and slopes has 3 methods. Of the 2 that aren't close to zero, they agree on every sign, and their range is a median 44% of the largest size.", "series_in_PBEsol": {"hydrostatic_pressure": {"volume_change_%": [-1.5, 0.0, 1.5], "pressure_GPa": [2.49, 0.0, -2.32], "defect": {"change_in_formation_energy_meV": [16, 0, -20], "mean_distance_from_Be_to_its_8_nearest_Si_Å": [2.313, 2.328, 2.344]}}, "biaxial_strain_on_(0 0 1)": {"strain_%": [-2.0, -1.0, 0.0, 1.0, 2.0], "stress_GPa": [-3.0, -1.44, 0.0, 1.37, 2.76], "volume_change_per_unit_strain": 0.57, "defect": {"change_in_formation_energy_meV": [2, 5, 0, 9, 41], "mean_distance_from_Be_to_its_8_nearest_Si_Å": [2.322, 2.324, 2.328, 2.335, 2.342]}}, "uniaxial_stress_along_[1 0 0]": {"strain_%": [-1.0, 0.0, 1.0], "stress_GPa": [-0.8, 0.0, 0.81], "volume_change_per_unit_strain": 0.17, "defect": {"change_in_formation_energy_meV": [7, 0, -1], "mean_distance_from_Be_to_its_8_nearest_Si_Å": [2.327, 2.328, 2.331]}}}, "run_times": ["PBEsol relaxation, in the DFT code (96 atoms): 26 s on 16 vCPUs (AMD EPYC).", "PBEsol relaxation and search for lower states of the perfect supercell, in the DFT code (96 atoms): 55 s on 16 vCPUs (AMD EPYC).", "PBEsol relaxation and search for lower states, in the DFT code (96 atoms): 154 s on 16 vCPUs (AMD EPYC).", "PBEsol relaxations and searches for lower states under strain of the perfect supercell, in the DFT code, 3 runs (96 atoms): 97 to 246 s each on 16 vCPUs (AMD EPYC).", "PBEsol relaxations and searches for lower states under strain, in the DFT code, 3 runs (96 atoms): 284 to 961 s each on 16 vCPUs (AMD EPYC, AMD EPYC 9755).", "r²SCAN relaxation and search for lower states of the perfect supercell, in the DFT code (96 atoms): 91 s on 16 vCPUs (AMD EPYC).", "r²SCAN relaxation and search for lower states, in the DFT code (96 atoms): 416 s on 16 vCPUs (AMD EPYC).", "RPBE relaxation and search for lower states of the perfect supercell, in the DFT code (96 atoms): 55 s on 16 vCPUs (AMD EPYC).", "RPBE relaxation and search for lower states, in the DFT code (96 atoms): 116 s on 16 vCPUs (AMD EPYC)."]}